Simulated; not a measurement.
{"formula": "LaAc2CuS5", "space_group": "Cmc2_1", "property": "orbital make-up of the electronic states", "method": {"name": "r²SCAN, with Löwdin's projections of the states", "program": "our DFT code", "known_error": "In our tests on 61 crystals, our DFT code and VASP agreed within 0.05 eV on a centre and 1 point on a share nine times in ten, but another choice of orbitals often changes a share by 10 to 60% of itself, and typically moves a centre by 0.1 eV, or by 0.3 for an early metal's d and 0.7 for a metal's p."}, "notes": ["Our DFT code projects the states on free atoms' orbitals, made orthogonal by Löwdin's method, and our own script averages over energy, so counts and shares are approximate.", "A shell's centre is the mean energy of the middle 80% of its filled states, over all its element's atoms, and its marks are the means around their 10% and 90% points. Its count includes its share of the bonds, so a formally empty shell has one too.", "The shares of the highest filled and the lowest empty state are means over any states that are degenerate with them. Those within 0.3 eV can differ, since a flatter band nearby can outweigh that state.", "The rest of the states lies in shells that aren't named, such as most elements' outer s, or in no orbital, as between the atoms. Most metals' empty p shells aren't projected on, so their neighbours' counts and shares take in part of that weight.", "The d shells of La and Ac are wide enough to take in part of the neighbours' states, so their weight in the filled states can be too high.", "The f shell of La is empty in the free atom, so its count is mixed in from other states, and its weight in the filled states depends much on the projection.", "The f shell of Ac is empty in the free atom, so its count is mixed in from other states, and its weight in the filled states depends much on the projection.", "r²SCAN puts the empty f levels of Ac too low, so their share of the lowest empty states can be too high.", "The values leave out spin–orbit coupling.", "The remaining notes are on the crystal's structure and ground state.", "r²SCAN puts Cu's and Ag's filled d levels too high, so such a compound's gap is typically 0.6 to 1.1 eV too narrow, and can close."], "structure": {"cell": {"a": 4.128, "b": 17.108, "c": 12.567}, "sites": [["La", "4a", 0, 0.1751, 0], ["Cu", "4a", 0, 0.4535, 0.3909], ["Ac", "4a", 0, 0.112, 0.6645], ["Ac", "4a", 0, 0.1234, 0.3182], ["S", "4a", 0, 0.0127, 0.973], ["S", "4a", 0, 0.2968, 0.6604], ["S", "4a", 0, 0.3196, 0.3374], ["S", "4a", 0, 0.3432, 0.9918], ["S", "4a", 0, 0.4902, 0.7242]], "relaxed_in": "r²SCAN", "starting_structure": "a calculated one from the Alexandria database"}, "values": {"filled_shells": {"La 5d": {"electrons_per_atom": 1.8, "centre_eV": null, "lower_mark_eV": null, "upper_mark_eV": -1.5}, "La 4f": {"electrons_per_atom": 0.2, "centre_eV": -2.09, "lower_mark_eV": -3.8, "upper_mark_eV": -0.7}, "Cu 3d": {"electrons_per_atom": 9.7, "centre_eV": -1.9, "lower_mark_eV": -3.6, "upper_mark_eV": -0.7}, "Ac 6d": {"electrons_per_atom": 1.8, "centre_eV": null, "lower_mark_eV": null, "upper_mark_eV": -1.9}, "Ac 5f": {"electrons_per_atom": 0.4, "centre_eV": -2.78, "lower_mark_eV": -4.6, "upper_mark_eV": -1.0}, "S 3p": {"electrons_per_atom": 4.7, "centre_eV": -3.0, "lower_mark_eV": -4.4, "upper_mark_eV": -1.3}}, "shares_within_0.3_eV_of_the_valence_band_top_percent": {"S 3p": 52, "Cu 3d": 38, "Ac 6d": 2, "La 5d": 2, "Ac 5f": 2, "La 4f": 1, "the rest": 3}, "shares_within_0.3_eV_of_the_conduction_band_bottom_percent": {"Ac 6d": 53, "La 5d": 31, "S 3p": 4, "Ac 5f": 4, "Cu 3d": 3, "La 4f": 1, "the rest": 5}, "shares_of_the_highest_filled_state_percent": {"S 3p": 57, "Cu 3d": 35, "La 5d": 2, "Ac 6d": 2, "Ac 5f": 1, "La 4f": 1, "the rest": 3}, "shares_of_the_lowest_empty_state_percent": {"Ac 6d": 55, "La 5d": 32, "Cu 3d": 4, "Ac 5f": 3, "S 3p": 2, "the rest": 4}}, "ground_state": {"method": "r²SCAN", "program": "our DFT code", "energy_above_hull_meV_per_atom": 18, "magnetic_order": "none"}, "notes_on_the_results": {"notes": ["Part of La 5d lies far down, among the s bands, which pull its lower mark down to −12.3 eV, and can pull its centre too, which comes out at −4.12 eV, so neither is given as a value.", "Part of Ac 6d lies far down, among the s bands, which pull its lower mark down to −12.8 eV, and can pull its centre too, which comes out at −4.78 eV, so neither is given as a value.", "Energies are from the valence-band top, and states are counted down to −12 eV, or −17 for La 5d, Ac 6d and S 3p. A shell may have gaps between its marks, so its centre is a mean and needn't be a level. Weight in a distant band can pull a mark far out, and the centre too."]}, "run_times": {"this_property": ["Our DFT code, r²SCAN single point with density of states (18 atoms, 147 k-points, 980-point k-mesh for the density of states): 5.8 min on 16 vCPUs (Intel Xeon)."]}}